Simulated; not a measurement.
{"material": "amorphous SiO₂/largely crystalline HfO₂ with an oxide layer of 50% Ge and 50% Lu", "family": "dipole layers between amorphous silica and largely crystalline hafnia", "design": {"dopant": "Ge", "codopant": "Lu", "share": 50}, "added_cations_1e14_per_cm2": {"Ge": 3.63, "Lu": 3.63}, "method": "Learned potentials made this structure. NEP89 quenched the two films, and PET-MAD relaxed them, and then, with every mass set to 25 u, melted the middle of the stack at 5000 K, held it at 3200 K for 4.5 ps, cooled it to 1400 K in 9 ps and then to 100 K, and relaxed it. r²SCAN at 500 eV (PAW, Γ point, dipole correction) then relaxed it for up to 12 steps, towards 0.12 eV/Å. Atoms tagged 0 stayed where the potentials put them, and those tagged 2 moved as one body. The undoped stacks' and crystalline oxides' values were calculated beforehand in the DFT code, with the same PAW files. A threshold shift is the vacuum step of a blank, which is the same stack with a layer of HfO₂, less this stack's.", "check_against_measurements": "This method missed its check: for six elements, differences between mean shifts were 0.32 V off, where 0.25 was allowed and predicting no change gives 0.44. That supports a large change's direction, and not its size. The other quantities are unchecked. No measured shift was compared for Ge. No measured shift was compared for Lu.", "limits": "There is no silicon channel, gate metal or fixed charge, and the layer was put at the interface by hand. The potentials have no explicit long-range electrostatics. PET-MAD's energies favour large dipoles more than r²SCAN's do, so it probably exaggerates differences between layers. The slab's free faces can set its gap. The melt's height is fixed by an assumed volume for each oxide, which the added thickness mostly repeats.", "note": "This is one small glass. Its step scatters from glass to glass by 0.6 to 1.2 V, depending on the layer, so only the mean of many is a prediction. A state's shares are as the DFT code divides it among the atoms, and another division would give other shares.", "zero_of_the_shifts": "The blank only adds HfO₂ to HfO₂, which should shift nothing, yet its vacuum step lies 0.26 ± 0.05 V from that of the stack with no layer, for an unknown cause. So the zero of these shifts is unsure by about that much, and those from the blank were mostly more negative than the measured ones. This layer's mean shift is negative from the blank and positive from the stack with no layer, so the calculation doesn't show which way it moves a threshold.", "threshold_shift_of_all_cells_V": {"mean": -0.124, "standard_error": 0.075, "cells": 124, "mean_from_the_stack_with_no_layer": 0.142}, "r2SCAN": {"vacuum_step_hafnia_less_silica_eV": -1.626, "slab_gap_eV": 3.606, "highest_filled_state_shares": {"O": 0.92, "Si": 0.01, "Hf": 0.01, "Lu": 0.04, "Ge": 0.02}, "lowest_empty_state_shares": {"O": 0.5, "Si": 0.0, "Hf": 0.36, "Lu": 0.0, "Ge": 0.13}, "threshold_shift_V": -0.001, "largest_force_left_eV_per_angstrom": 0.189, "dopants": {"Ge": {"effective_coordination_number": 4.11, "oxygen_bond_angstrom": 1.793, "share_of_its_oxygens_on_Si": 0.25, "share_of_its_oxygens_on_Hf": 0.75}, "Lu": {"effective_coordination_number": 5.06, "oxygen_bond_angstrom": 2.195, "share_of_its_oxygens_on_Si": 0.33, "share_of_its_oxygens_on_Hf": 0.67}}, "Si_O_Si_bridges": 40, "oxygens_on_one_Si": 16, "O_O_bonds": 0}, "structure_from_the_learned_potentials": {"cell_angstrom": [10.5, 10.5, 29.0], "elements": "O O O Si O Si Si Si O O O O O O Si O Si Si O O O O O O Si O Si O O Si Si Si O Si O O O Si Si O O O O O O O O Si O O O Si O Si O O O O O O Si O Si O Si O Si O Si O Si O O O O O O O Hf O O O O O O Hf Hf Hf O Hf O Hf O O Hf O O O O O O O O O O Hf O O Hf O O O O Hf O Hf Hf O O O O Hf O Hf O O Hf O O O Hf Hf O O Hf Hf Hf Hf O Hf Hf O O Hf Lu O Ge O O O Lu O O O Ge O Lu O O O O Ge Lu O O Ge", "tags": "1010001111111110011110001100010101011111001110111010111000000010011100001121121121221222111112221212112112221122111122222121122111112122222122211111111111111111111111", "positions_angstrom": [[4.189, 6.156, 10.536], [4.009, 0.845, 5.827], [10.499, 1.758, 10.401], [4.506, 9.771, 5.942], [3.148, 3.468, 6.295], [2.521, 4.906, 6.891], [3.43, 4.901, 9.871], [9.662, 0.786, 9.382], [3.472, 1.314, 13.443], [0.642, 6.498, 9.783], [8.55, 2.382, 11.918], [0.376, 8.668, 13.455], [2.039, 4.611, 10.639], [8.255, 9.038, 12.538], [6.853, 0.509, 10.512], [4.399, 2.02, 8.188], [7.486, 9.611, 6.134], [4.716, 2.124, 9.775], [2.975, 8.232, 14.668], [4.04, 1.052, 10.838], [8.662, 7.53, 10.22], [7.993, 0.663, 5.992], [10.472, 0.589, 6.377], [8.596, 8.468, 5.72], [3.617, 0.253, 12.214], [6.688, 5.292, 10.196], [9.773, 7.464, 6.275], [3.448, 8.718, 5.231], [9.188, 4.302, 8.405], [3.382, 1.931, 14.96], [3.411, 1.947, 6.89], [7.893, 7.728, 11.672], [0.634, 7.739, 5.386], [10.116, 1.898, 11.985], [2.069, 1.305, 7.548], [6.32, 7.641, 11.346], [4.519, 9.482, 12.674], [8.419, 6.46, 14.275], [0.752, 5.507, 11.069], [8.405, 0.139, 10.166], [2.666, 6.396, 6.183], [0.243, 10.16, 8.772], [0.228, 8.79, 10.708], [4.312, 3.591, 10.232], [0.422, 2.839, 12.978], [9.349, 5.873, 6.202], [5.918, 9.893, 9.837], [0.666, 9.514, 12.053], [2.145, 10.102, 11.931], [8.902, 1.745, 8.271], [6.373, 1.963, 9.874], [9.834, 4.478, 6.916], [1.156, 6.405, 12.397], [7.335, 1.903, 12.99], [9.909, 4.691, 11.255], [1.863, 9.152, 7.071], [10.144, 7.732, 7.852], [6.03, 9.548, 5.361], [9.42, 3.087, 6.111], [0.948, 4.583, 7.065], [9.185, 1.55, 6.671], [3.348, 5.159, 8.248], [5.74, 6.563, 10.259], [7.209, 9.273, 7.697], [2.166, 7.961, 5.957], [10.224, 0.323, 12.525], [10.142, 7.72, 9.536], [10.334, 9.786, 18.024], [1.078, 0.036, 7.433], [4.611, 9.432, 7.54], [5.838, 8.989, 8.495], [5.655, 7.423, 8.883], [8.617, 2.342, 18.397], [5.423, 9.549, 18.092], [1.777, 4.157, 23.716], [3.409, 6.197, 18.502], [8.809, 5.219, 19.078], [4.216, 0.648, 23.766], [9.003, 9.778, 14.263], [7.199, 5.708, 15.084], [1.812, 2.411, 21.76], [8.452, 7.916, 14.999], [1.776, 0.657, 23.713], [7.029, 7.652, 23.717], [1.019, 5.347, 17.751], [5.654, 4.152, 22.243], [0.406, 4.154, 22.241], [8.322, 5.9, 23.341], [0.569, 4.002, 20.018], [2.016, 2.296, 19.6], [5.66, 8.458, 15.144], [1.899, 5.714, 19.635], [6.159, 5.718, 17.958], [4.219, 4.15, 23.767], [5.654, 0.65, 22.244], [9.467, 0.653, 23.769], [0.644, 0.687, 20.195], [1.814, 9.402, 21.759], [1.849, 5.436, 14.792], [9.47, 4.152, 23.767], [0.205, 0.197, 15.384], [3.016, 0.38, 19.342], [9.785, 2.405, 21.951], [4.746, 6.492, 13.3], [0.952, 7.617, 20.018], [8.32, 9.4, 23.342], [9.79, 9.405, 21.953], [4.537, 2.4, 21.953], [9.802, 1.298, 16.891], [8.368, 10.258, 16.427], [7.064, 5.903, 21.758], [9.788, 5.903, 21.948], [4.633, 5.953, 16.032], [6.324, 7.051, 16.368], [9.875, 5.73, 14.448], [7.016, 2.275, 19.555], [8.319, 2.402, 23.344], [4.539, 9.399, 21.951], [7.065, 9.397, 21.76], [7.028, 4.154, 23.714], [1.778, 7.651, 23.71], [4.309, 0.771, 17.837], [1.815, 5.899, 21.755], [0.585, 3.828, 14.67], [2.327, 8.93, 17.557], [4.539, 5.9, 21.951], [0.403, 0.656, 22.244], [5.825, 0.63, 20.148], [3.12, 4.072, 19.953], [6.17, 4.13, 20.0], [1.43, 9.508, 19.436], [10.08, 4.028, 18.211], [9.47, 7.65, 23.763], [5.767, 2.217, 18.052], [0.406, 7.651, 22.239], [5.657, 7.65, 22.244], [3.07, 5.899, 23.339], [3.069, 2.402, 23.342], [4.219, 7.649, 23.767], [7.151, 6.037, 19.573], [3.07, 9.399, 23.341], [7.062, 2.401, 21.761], [7.026, 0.651, 23.714], [1.812, 9.484, 15.765], [4.535, 4.243, 18.309], [4.47, 3.039, 15.287], [6.327, 9.465, 19.611], [9.807, 3.246, 16.137], [8.183, 6.472, 12.688], [3.264, 2.518, 17.993], [8.274, 4.029, 10.166], [1.926, 2.575, 15.243], [7.964, 10.017, 19.242], [0.812, 7.68, 15.701], [4.555, 8.12, 13.805], [7.838, 7.667, 17.84], [2.624, 6.581, 16.556], [8.101, 1.078, 14.166], [6.522, 3.213, 13.304], [6.07, 7.78, 20.11], [0.67, 2.16, 18.043], [0.871, 6.849, 14.079], [5.334, 4.697, 14.248], [3.411, 0.547, 15.956], [6.59, 0.743, 12.09], [8.654, 9.214, 17.828]]}, "structure_after_r2SCAN": {"cell_angstrom": [10.5, 10.5, 29.0], "elements": "O O O Si O Si Si Si O O O O O O Si O Si Si O O O O O O Si O Si O O Si Si Si O Si O O O Si Si O O O O O O O O Si O O O Si O Si O O O O O O Si O Si O Si O Si O Si O Si O O O O O O O Hf O O O O O O Hf Hf Hf O Hf O Hf O O Hf O O O O O O O O O O Hf O O Hf O O O O Hf O Hf Hf O O O O Hf O Hf O O Hf O O O Hf Hf O O Hf Hf Hf Hf O Hf Hf O O Hf Lu O Ge O O O Lu O O O Ge O Lu O O O O Ge Lu O O Ge", "tags": "1010001111111110011110001100010101011111001110111010111000000010011100001121121121221222111112221212112112221122111122222121122111112122222122211111111111111111111111", "positions_angstrom": [[4.172, 6.101, 10.48], [4.009, 0.845, 5.827], [10.502, 1.733, 10.34], [4.506, 9.771, 5.942], [3.148, 3.468, 6.295], [2.521, 4.906, 6.891], [3.457, 4.815, 9.841], [9.656, 0.755, 9.353], [3.7, 1.207, 13.371], [0.62, 6.279, 9.645], [8.647, 2.241, 12.04], [0.477, 8.466, 13.308], [2.058, 4.404, 10.522], [8.316, 8.826, 12.387], [6.895, 0.429, 10.562], [4.399, 2.02, 8.188], [7.486, 9.611, 6.134], [4.756, 2.071, 9.77], [2.984, 7.902, 14.279], [4.094, 0.97, 10.792], [8.703, 7.383, 10.137], [7.993, 0.663, 5.992], [10.472, 0.589, 6.377], [8.596, 8.468, 5.72], [3.718, 0.115, 12.149], [6.679, 5.215, 10.085], [9.773, 7.464, 6.275], [3.448, 8.718, 5.231], [9.188, 4.302, 8.405], [3.456, 1.562, 14.958], [3.411, 1.947, 6.89], [7.925, 7.503, 11.572], [0.634, 7.739, 5.386], [10.203, 1.745, 11.931], [2.069, 1.305, 7.548], [6.342, 7.512, 11.31], [4.584, 9.294, 12.516], [8.506, 6.127, 14.126], [0.759, 5.284, 10.92], [8.432, 0.091, 10.154], [2.666, 6.396, 6.183], [0.243, 10.16, 8.772], [0.368, 8.611, 10.596], [4.387, 3.544, 10.235], [0.631, 2.621, 12.863], [9.349, 5.873, 6.202], [5.943, 9.849, 9.86], [0.768, 9.362, 11.94], [2.213, 10.034, 11.887], [8.902, 1.745, 8.271], [6.415, 1.901, 9.94], [9.834, 4.478, 6.916], [1.225, 6.238, 12.182], [7.492, 1.686, 13.114], [9.936, 4.468, 11.189], [1.863, 9.152, 7.071], [10.144, 7.732, 7.852], [6.03, 9.548, 5.361], [9.42, 3.087, 6.111], [0.948, 4.583, 7.065], [9.185, 1.55, 6.671], [3.348, 5.159, 8.248], [5.725, 6.484, 10.201], [7.209, 9.273, 7.697], [2.166, 7.961, 5.957], [10.272, 0.14, 12.376], [10.186, 7.566, 9.491], [10.576, 8.627, 17.668], [1.078, 0.036, 7.433], [4.611, 9.432, 7.54], [5.838, 8.989, 8.495], [5.655, 7.423, 8.883], [8.51, 1.806, 17.976], [5.601, 8.452, 17.671], [1.806, 3.172, 23.317], [3.54, 5.334, 18.205], [8.875, 4.655, 18.79], [4.244, -0.337, 23.367], [9.116, 9.387, 14.082], [7.233, 5.503, 14.917], [1.841, 1.425, 21.36], [8.72, 7.581, 14.803], [1.804, -0.328, 23.314], [7.057, 6.666, 23.318], [1.092, 4.608, 17.4], [5.682, 3.166, 21.844], [0.434, 3.168, 21.842], [8.35, 4.915, 22.942], [0.578, 3.142, 19.666], [1.925, 1.384, 19.168], [5.794, 8.139, 14.845], [2.025, 4.786, 19.281], [6.194, 4.866, 17.458], [4.247, 3.165, 23.368], [5.682, -0.336, 21.845], [9.495, -0.332, 23.37], [0.6, -0.272, 19.781], [1.843, 8.416, 21.36], [2.028, 5.09, 14.534], [9.498, 3.167, 23.367], [0.275, -0.213, 15.188], [3.054, -0.493, 19.209], [9.814, 1.419, 21.552], [4.823, 6.186, 13.07], [1.087, 6.668, 19.649], [8.348, 8.414, 22.943], [9.818, 8.42, 21.554], [4.565, 1.414, 21.554], [9.567, 0.996, 16.306], [8.459, 9.732, 16.236], [7.092, 4.917, 21.358], [9.816, 4.917, 21.548], [4.607, 5.832, 15.759], [6.231, 6.829, 16.287], [9.978, 5.37, 14.217], [7.022, 1.252, 19.13], [8.347, 1.416, 22.944], [4.567, 8.414, 21.552], [7.093, 8.411, 21.361], [7.057, 3.169, 23.314], [1.806, 6.665, 23.311], [4.248, -0.303, 17.617], [1.843, 4.913, 21.355], [0.735, 3.537, 14.571], [2.674, 8.416, 17.221], [4.567, 4.914, 21.551], [0.431, -0.33, 21.844], [5.768, -0.431, 19.732], [3.137, 3.088, 19.475], [6.182, 3.127, 19.553], [1.518, 8.591, 19.124], [10.061, 3.413, 17.917], [9.498, 6.665, 23.364], [5.749, 1.131, 17.68], [0.434, 6.666, 21.839], [5.685, 6.664, 21.844], [3.098, 4.914, 22.94], [3.097, 1.416, 22.943], [4.247, 6.664, 23.368], [7.058, 5.029, 19.155], [3.098, 8.413, 22.942], [7.09, 1.415, 21.361], [7.054, -0.335, 23.314], [1.854, 9.048, 15.476], [4.572, 3.239, 17.763], [4.441, 2.756, 15.474], [6.522, 8.497, 19.246], [9.754, 2.975, 15.834], [8.23, 6.228, 12.539], [3.238, 1.446, 17.648], [8.239, 3.882, 10.116], [1.973, 2.176, 15.17], [8.039, 9.407, 18.898], [0.917, 7.235, 15.5], [4.632, 7.831, 13.546], [7.936, 7.09, 17.555], [2.652, 6.118, 16.426], [8.327, 0.877, 14.291], [6.609, 2.921, 13.504], [6.135, 6.819, 19.719], [0.508, 1.443, 17.628], [1.0, 6.493, 13.875], [5.36, 4.49, 14.189], [3.487, -0.004, 15.626], [6.724, 0.58, 12.166], [8.861, 8.565, 17.51]]}, "run_times": ["melt and quench of 2 cells with the learned potential PET-MAD, 64 runs (166 atoms): 2,081 to 5,269 s each on 4 vCPUs (AMD EPYC, Intel Xeon).", "r²SCAN relaxation, 128 runs (166 atoms): 111 to 739 s each on 16 vCPUs (AMD EPYC, Intel Xeon).", "HSE06 single point, 4 runs (166 atoms): 415 to 2,049 s each on 16 vCPUs (AMD EPYC, Intel Xeon)."]}